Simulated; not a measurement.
{"formula": "Ti2MnPdPt2Al2", "space_group": "P-4m2", "property": "Bader charges", "method": {"name": "r²SCAN, with Bader's analysis of the density", "program": "our DFT code", "known_error": "In our tests on over 100 crystals, our DFT code's and VASP's mean charges of an element differed by 0.01 e in the median, and by about 0.3 e at most, in perchlorates, where our DFT code's match a calculation with all the electrons."}, "notes": ["Sites are numbered by element in the order of the structure's list, and are given only where an element's atoms differ by 0.05 e or more.", "A Bader charge is not an oxidation state: in a salt it's usually smaller, and in an alloy it also counts how the atoms share the space.", "Our own script averages the atoms' charges, and gives any maximum of the density on a bond between two like atoms of a non-metal or metalloid to those atoms.", "The values leave out spin–orbit coupling.", "The remaining notes are on the crystal's structure and ground state.", "r²SCAN can give a metal moments that are too large, or that the real one lacks, and can choose the wrong order."], "caution": "Some of these results are doubtful; see the notes after them.", "values": {"mean_charges_e": null}, "structure": {"cell": {"a": 4.368, "c": 6.194}, "sites": [["Ti", "2g", 0, 0.5, 0.2455], ["Mn", "1a", 0, 0, 0], ["Pd", "1c", 0.5, 0.5, 0.5], ["Pt", "1b", 0.5, 0.5, 0], ["Pt", "1d", 0, 0, 0.5], ["Al", "2g", 0, 0.5, 0.748]], "relaxed_in": "r²SCAN", "starting_structure": "a calculated one from the Open Quantum Materials Database"}, "ground_state": {"method": "r²SCAN", "program": "our DFT code", "energy_above_hull_meV_per_atom": 47, "magnetic_order": "antiferromagnetic"}, "notes_on_the_results": {"notes": ["A run for this analysis departs from the ground state's: the energy differs by over 25 meV per atom and a moment differs by 2.24 μB. So one of the two isn't converged, or they are in different states. For that reason its figures, which follow, don't count as the crystal's values.", "Bader charges, in e, as each element's mean: Ti +1.50, Mn −0.44, Pd −1.19, Pt −2.42 and Al +1.73.", "Where an element's atoms differ, their charges by site are: Pt1 −2.49 and Pt2 −2.36.", "The atoms' regions have mean volumes, in Å³, of: Ti 9.4, Mn 15.3, Pd 19.2, Pt 25.4 and Al 7.0."]}, "run_times": {"this_property": ["Our DFT code, r²SCAN single point with Bader charges (16 atoms, 360 k-points, spin-polarised): 65 s on 16 vCPUs (AMD EPYC)."]}}